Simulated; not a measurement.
{"series": "O_ad in monolayer WSe₂", "what_changes": "the biaxial strain", "about": "These values are gathered from the members' own records, and the series may have further members that aren't given here. A pair of members is compared in the methods that have both. The methods disagree on it if two put it in opposite orders, each by more than any stated margin, and it's otherwise too close to tell if one is within that margin. Signs are counted likewise. A percentage is null where the mean size is within the margin. Agreement between methods doesn't show that they're right.", "quantities": [{"quantity": "the neutral defect's formation energy, with every element from its own phase, in eV", "methods_and_checks": ["Plane-wave DFT, of single defects or pairs in free-standing monolayers, in cells of 72 to 252 sites at Γ, with no spin–orbit coupling. Each charge's lowest shape and spin was searched for, and charged cells are corrected to a lone defect. HSE06, r²SCAN+rVV10 and rev-vdW-DF2 are relaxed on their own lattices. The screened hybrid, whose exact exchange follows the sheet's screening, is a single point on HSE06's structure. X_Y is X on a site of Y, v a vacancy, ad an adatom and i an interstitial. The levels missed their lab check, by about 15% of the gap against 12 that were measured on substrates, and ordered those no better than chance. HSE06's type of doping was right in 24 of 26 cases. No formation energy was checked against a measurement."], "members": [{"member": "-2%", "note": "At the charge 0 the same atoms were 0.9 eV lower as another defect, in HSE06, which isn't counted.", "HSE06": 0.71, "r²SCAN+rVV10": 0.48, "rev-vdW-DF2": 0.41}, {"member": "0%", "note": "At the charge 0 the same atoms were 0.5 eV lower as another defect, in HSE06, which isn't counted.", "HSE06": 0.67, "r²SCAN+rVV10": 0.44, "rev-vdW-DF2": 0.37}, {"member": "+2%", "note": "At the charge 0 the same atoms were 0.8 eV lower as another defect, in HSE06, which isn't counted.", "HSE06": 0.62, "r²SCAN+rVV10": 0.39, "rev-vdW-DF2": 0.32}, {"member": "+4%", "note": "At the charge 0 the same atoms were 1.0 eV lower as another defect, in HSE06, which isn't counted.", "HSE06": 0.56, "r²SCAN+rVV10": 0.34, "rev-vdW-DF2": 0.26}], "agreement": {"margin": 0.1, "all methods": {"on_each_member's_sign": {"agree": 4, "disagree": 0}, "on_each_pair's_order": {"agree": 1, "disagree": 0, "too_close_to_tell": 5}}, "r²SCAN+rVV10 against HSE06": {"on_each_member's_sign": {"agree": 4, "disagree": 0}, "on_each_pair's_order": {"agree": 1, "disagree": 0, "too_close_to_tell": 5}, "mean_difference": -0.228, "mean_absolute_difference_as_percent_of_the_mean_size": 35.5, "mean_absolute_difference_in_changes_between_members_as_percent_of_their_mean_size": null}, "rev-vdW-DF2 against HSE06": {"on_each_member's_sign": {"agree": 4, "disagree": 0}, "on_each_pair's_order": {"agree": 2, "disagree": 0, "too_close_to_tell": 4}, "mean_difference": -0.3, "mean_absolute_difference_as_percent_of_the_mean_size": 46.9, "mean_absolute_difference_in_changes_between_members_as_percent_of_their_mean_size": null}}}, {"quantity": "the (0/-1) level, in eV above the middle of each method's own gap", "methods_and_checks": ["Plane-wave DFT, of single defects or pairs in free-standing monolayers, in cells of 72 to 252 sites at Γ, with no spin–orbit coupling. Each charge's lowest shape and spin was searched for, and charged cells are corrected to a lone defect. HSE06, r²SCAN+rVV10 and rev-vdW-DF2 are relaxed on their own lattices. The screened hybrid, whose exact exchange follows the sheet's screening, is a single point on HSE06's structure. X_Y is X on a site of Y, v a vacancy, ad an adatom and i an interstitial. The levels missed their lab check, by about 15% of the gap against 12 that were measured on substrates, and ordered those no better than chance. HSE06's type of doping was right in 24 of 26 cases. No formation energy was checked against a measurement."], "members": [{"member": "-2%", "note": "HSE06's gap is 2.15 eV. At the charge 0 the same atoms were 0.9 eV lower as another defect, in HSE06, which isn't counted. At the charge -1 the same atoms were 0.6 eV lower as another defect, in r²SCAN+rVV10's rough search, which isn't counted.", "HSE06": 1.3, "screened hybrid": 1.24, "r²SCAN+rVV10": 1.17, "rev-vdW-DF2": 1.06}, {"member": "0%", "note": "HSE06's gap is 2.08 eV. At the charge 0 the same atoms were 0.5 eV lower as another defect, in HSE06, which isn't counted. At the charge -1 the same atoms were 0.9 eV lower as another defect, in r²SCAN+rVV10's rough search, which isn't counted.", "HSE06": 1.27, "screened hybrid": 1.26}, {"member": "+2%", "note": "No such level was found in or near the gap."}, {"member": "+4%", "note": "HSE06's gap is 1.49 eV. The defect overlaps its images, so this value depends on the cell's size. In r²SCAN+rVV10 it moves by +0.18 eV from Γ to the zone's boundary. At the charge -1 the carrier is lower when spread over the cell in HSE06, where a higher state that holds it is counted. At the charge 0 the same atoms were 1.0 eV lower as another defect, in HSE06, which isn't counted. At the charge -1 the same atoms were 1.2 eV lower as another defect, in r²SCAN+rVV10's rough search, which isn't counted.", "HSE06": 0.99, "screened hybrid": 0.97, "r²SCAN+rVV10": 0.8}], "agreement": {"margin": 0.1, "all methods": {"on_each_member's_sign": {"agree": 3, "disagree": 0}, "on_each_pair's_order": {"agree": 2, "disagree": 0, "too_close_to_tell": 1}}, "screened hybrid against HSE06": {"on_each_member's_sign": {"agree": 3, "disagree": 0}, "on_each_pair's_order": {"agree": 2, "disagree": 0, "too_close_to_tell": 1}, "mean_difference": -0.03, "mean_absolute_difference_as_percent_of_the_mean_size": 2.5, "mean_absolute_difference_in_changes_between_members_as_percent_of_their_mean_size": 16.1}, "r²SCAN+rVV10 against HSE06": {"on_each_member's_sign": {"agree": 2, "disagree": 0}, "on_each_pair's_order": {"agree": 1, "disagree": 0}, "mean_difference": -0.16, "mean_absolute_difference_as_percent_of_the_mean_size": 14.0, "mean_absolute_difference_in_changes_between_members_as_percent_of_their_mean_size": 19.4}}}]}